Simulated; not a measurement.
{"formula": "RbNbO3", "space_group": "P4mm", "property": "point defect", "of": {"defect": "F on O's site", "site": ["O", "2c", 0.5, 0, 0.5974]}, "method": {"name": "r²SCAN supercell at one k-point, searched from several starting structures in PBEsol, relaxed in VASP, given its energies by single points in our DFT code, corrected for its size, and set against HSE06's band edges", "program": "VASP 6.6.1 for the supercells' structures, with our DFT code for their energies, our DFT code for the band edges and the permittivity, and pydefect 0.10.1 for the correction", "known_error": "Twenty donors' levels were 0.15 eV from measured ones on average, but the seven deeper than 0.1 eV were 0.4 off and the worst 1.4; formation energies were 0.5 eV off for Schottky and Frenkel pairs, nearly all in halides, and a like calculation of neutral oxygen vacancies was 0.8 eV off. All those tests but the oxygen vacancies' had VASP's energies for the supercells, and not our DFT code's. The cells weren't relaxed again in our DFT code, which would usually change the energies only slightly."}, "notes": ["Charges from +1 to −1 were calculated, in a supercell of 50 atoms whose images lie 10.2 Å apart. There, at one mean-value k-point, away from Γ, VASP relaxed eleven defect structures with PBEsol, and then, with r²SCAN, the best at each charge that the defect held. A relaxation stops, often at its first step in the second functional, once it is predicted to gain under 4 meV more in the first or 8 meV in the second, and that gain is counted. One that runs out of steps may have up to 50 meV left. The size correction (after Kumagai and Oba) uses a static permittivity of 6 to 42 by axis. Of two sites it is on the one that is lowest at a charge of +1, by 0.70 eV in PBEsol. Its other charges were started only there, and on another site its levels may differ.", "Only the nearest neighbours are listed, so longer bonds may be left out. In such a compound of Nb, HSE06's gap may be too wide as well as too narrow, and the levels' depths err with it. The edges' error also passes into the formation energies of charged states, and of those with a shallow or localised carrier.", "The remaining notes are on the crystal's structure and ground state.", "The measured crystal that matches it was made under high pressure, and may be only metastable at normal pressure.", "A real form can lie above another if it is made at high pressure or temperature. DFT can also misrank two forms, as r²SCAN puts rutile above anatase, and hcp Co above bcc.", "The gap in r²SCAN is typically 20 to 30% too narrow, by our tests."], "caution": "Some of these results are doubtful; see the notes after them.", "values": {"host_band_gap_eV": 3.06, "stable_charges": [1, 0], "further_charges_may_be_stable": true, "transition_levels": [{"charges": "+1/0", "above_valence_band_eV": 3.05, "below_conduction_band_eV": 0.01, "kind": "shallow donor"}], "formation_energy_with_fermi_level_at_valence_band_top_eV": {"+1": -1.95, "0": 1.1}, "formation_energy_with_fermi_level_in_mid_gap_eV": -0.42, "growth_for_these_energies": {"favours_the_defect": "most", "chemical_potentials_from_elements_at_0_K_eV": {"F": -5.07, "O": -3.78}, "in_equilibrium_with": ["solid RbNb₁₀O₁₈ (structure by analogy)", "solid RbNb₃O₈ (structure by analogy)", "solid Rb₅Nb₄O₁₂F (structure by analogy)"]}}, "structure": {"cell": {"a": 3.837, "c": 5.506}, "sites": [["Rb", "1a", 0, 0, 0], ["Nb", "1b", 0.5, 0.5, 0.5083], ["O", "1b", 0.5, 0.5, 0.1854], ["O", "2c", 0.5, 0, 0.5974]], "relaxed_in": "r²SCAN", "starting_structure": "a measured one from the Crystallography Open Database"}, "ground_state": {"method": "r²SCAN", "program": "our DFT code", "energy_above_hull_meV_per_atom": 19, "magnetic_order": "none"}, "notes_on_the_results": {"notes": ["Aligned by the mean electrostatic potential, HSE06's valence-band top lies 0.70 eV below r²SCAN's, and its conduction-band bottom 0.30 eV above r²SCAN's, whose gap is 2.07 eV with the supercell's settings. Unless it is said below, a deep level stays put while those edges move, so its depth changes by that edge's shift.", "The formation energies and levels are from single points in our DFT code with r²SCAN, at the same k-point, on the structures that VASP relaxed: the perfect cell's and the defect's at a charge of +1. The elements' energies are our DFT code's too, as the chemical potentials are. The structures, the spins, the orbitals that decide which states count and the band masses are VASP's. So are r²SCAN's own gap and band edges above.", "The level (+1/0) is shallow: no deeper state of its electron was found by a search that began in PBEsol, and a hydrogen-like model with a calculated band mass of 0.51 free-electron masses binds it by roughly 0.014 eV.", "At a charge of +1, it has 2 Nb at 2.15 Å and 2 Rb at 2.93 Å, where O had 2 Nb at 1.98 Å and 2 Rb at 2.93 Å.", "At a charge of −1 the extra electrons spread widely from each of the search's usual starting structures that settled in PBEsol, whose conduction band lies too low. So four distorted starting structures were relaxed again at a k-point where that band lies 1.01 eV higher. None gave a settled structure with those electrons localised in the gap. A DX centre isn't ruled out.", "F₂ and O₂ are taken as no richer than at 1000 K and 1 bar, and all else is at 0 K. With the Fermi level less than 1.95 eV above the valence-band top its energy is below zero, so it would form until it had pushed the Fermi level back.", "The remaining notes are on the crystal's structure and ground state.", "The crystal's relaxation moved far from the starting structure.", "Its volume ends 17% larger and its cell's c ends 28% longer than in the measured structure from which it began, which is beyond the usual error.", "The crystal lies 19 meV per atom above another structure of this formula, a measured one (COD 1530739) in space group P-1."]}, "run_times": {"this_property": ["Our DFT code, r²SCAN single point (5 atoms, 100 k-points): 6 s on 4 vCPUs (Intel Xeon).", "Our DFT code, HSE06 single point with band energies (5 atoms, 108 k-points, bands at 2 k-points): 11 s on 16 vCPUs (AMD EPYC).", "Our DFT code, r²SCAN single point with band energies (5 atoms, 216 k-points, bands at 4 k-points): 11 s on 4 vCPUs (Intel Xeon).", "Our DFT code, r²SCAN DFPT Γ-point phonons, permittivity and Born charges with their ground state (5 atoms, 100 k-points, further k-points of its own for the field's response): 63 s on 4 vCPUs (Intel Xeon).", "pydefect, finite-size charge corrections, 10 runs: 2 to 3 s each on 4 vCPUs, summing to 26 s.", "Our DFT code, r²SCAN single point, 2 runs (50 atoms, 1 k-point): 12 s and 13 s (charged cell) on 4 vCPUs (Intel Xeon).", "Its runs, timed or not, include those on the perfect crystal, and any on an element, but not those behind its hull of competing phases."]}}